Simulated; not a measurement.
{"property": "adsorption energy", "adsorbate": "NMe3", "adsorbate_name": "trimethylamine", "adsorbate_formula": "C3H9N", "surface": "bare monoclinic HfO₂(-111)", "series": ["Adsorption of ammonia and the methylamines on bare monoclinic HfO₂(-111), changing the number of methyl groups", "Adsorption of NMe3 on bare oxides, changing the oxide", "Adsorption of NMe3 on monoclinic HfO₂(-111), changing how the surface is ended"], "definition": "The energy of the slab with one adsorbate, less those of the relaxed clean slab and the free adsorbate, so that a negative one means binding. It has no zero-point, thermal or spin–orbit term.", "method": "Plane-wave PAW DFT, with a dipole correction and Gaussian smearing of 0.01 eV, extrapolated to none. r²SCAN+rVV10 relaxed the slabs at a cutoff of 570 eV with the Γ point. rev-vdW-DF2, RPBE-D3, HSE06-D3 and ωB97M-V are self-consistent single points on those structures, at 510 eV (570 for ωB97M-V). D3 is the dftd3 library's, with zero damping for RPBE and Becke–Johnson damping for HSE06. The free adsorbate is in a box, at Γ, relaxed from a conformer that the learned potential OrbMol chose. The DFT code's cutoffs are the middle of a smooth edge, and its single points have its search for lower electronic states. The slab's runs have no spin, and that with the adsorbate was tested for a magnetic state.", "slab": "The slab was cut from the bulk crystal, with 3 trilayers, of which the lowest is held. Its back is bare and relaxed. Its cell has 72 O and 36 Hf, and one adsorbate on one side, which is 0.76 per nm².", "search": "The learned potential PET-MAD with D3 and another learned potential proposed poses from 240 starts and 48 further moves. DFT took a few steps in 7 trials, and went on to relax 3. The search was for the whole molecule, and didn't look for its reactions, whose products may lie much lower. Starts were put in contact, so a barrier may lie between the gas and a structure here.", "known_errors": "Against 25 measured energies of small molecules on bare MgO, TiO₂ and ZnO, r²SCAN+rVV10 passed our check. It missed them by 0.12 eV on average (20% of their mean), always binding too strongly, and changes between like cases by 0.08 eV (23%). The other methods' errors in the energies were 9% in rev-vdW-DF2, 17% in RPBE-D3, 24% in HSE06-D3 and 19% in ωB97M-V. In 76 adsorptions of molecules on silicon and, less often, its oxide and nitride, mostly weak ones, the mean differences from our values corrected to CCSD(T) were 8% (0.05 eV) for r²SCAN+rVV10, 10% for rev-vdW-DF2, 12% for ωB97M-V, 15% for RPBE-D3 and 17% for HSE06-D3. In 70 random cases, two searches that were at least as thorough as this one differed by over 0.05 eV in five (by up to 1.2 eV, or about 50%), and in a sixth only one of them found a minimum with the molecule whole. So a lower structure is missed in a few per cent or more. In 25 cases, 1.3 to 2 times the area moved the energy by 0.02 eV on average (1%), and 0.19 at most. In 27 cases on nine crystalline faces, a slab half as thick again moved it by 0.01 eV on average (1%) and 0.08 at most, but on rutile TiO₂(110) the thickness moved it by up to 0.3 eV (12%).", "adsorption_energy_eV": {"r²SCAN+rVV10": -1.54, "rev-vdW-DF2": -1.29, "RPBE-D3": -1.28, "HSE06-D3": -1.52, "ωB97M-V": -1.6}, "agreement": "The 5 functionals agree on the sign. They span 0.32 eV, or 21% of r²SCAN+rVV10's value.", "log10_of_the_desorption_rate_per_s": {"about": "Only an estimate, which takes the binding energy for the barrier. Its prefactor of 1e16 per second is assumed, and could be off by two or three powers of ten. Each 0.1 eV of error in the energy is about another, and r²SCAN+rVV10 mostly binds too strongly, so the true rate is probably higher, and may lie outside the range. A reaction may come first.", "150 °C": {"r²SCAN+rVV10": -2, "range_over_the_functionals": [-3, 1]}, "300 °C": {"r²SCAN+rVV10": 2, "range_over_the_functionals": [2, 5]}}, "in_r²SCAN+rVV10": {"geometry": {"about": "A bond here is a distance within 0.4 Å of the sum of two covalent radii, or 0.3 Å with H.", "binding": "Its N is bonded to 1 Hf of the surface.", "bonds_to_the_surface": {"adsorbate N (which had bonds to 3 C) to surface Hf (which had bonds to 6 O)": {"ang": [2.5], "bond_index_ICOBI": [0.33]}}, "height_of_its_lowest_N_over_the_outermost_O_ang": 1.16, "its_most_changed_bonds_free_and_adsorbed_ang": {"C–N": [[1.45, 1.48], [1.449, 1.477], [1.449, 1.476]]}, "angles_free_and_adsorbed_deg": {"at its bonded N": [[110.8, 110.8, 110.8], [106.9, 108.2, 108.5]]}, "largest_move_in_the_slab_but_for_H_ang": {"O": 0.15}, "shortest_distance_to_its_periodic_images_ang": 7.75}, "parts_of_the_energy_eV": {"straining_the_slab": 0.33, "straining_the_adsorbate": 0.07, "joining_the_two_in_those_shapes": -1.94}, "rVV10's_term_within_the_whole_eV": -0.46, "bader_charges_e": {"net_on_the_adsorbate's_atoms": 0.06, "at_its_closest_bonds_before_and_after": {"adsorbate N (which had bonds to 3 C)": [-1.03, -1.08], "surface Hf (which had bonds to 6 O)": [2.69, 2.7]}}, "dipole_of_the_free_adsorbate_debye": 0.49, "shift_of_the_vacuum_level_on_adsorption_eV": -0.74, "other_relaxed_structures": [{"binding": "Its N is bonded to 1 Hf of the surface.", "closest_bonds": ["adsorbate N (which had bonds to 3 C) to surface Hf (which had bonds to 6 O), 2.47 Å"], "energy_from_the_same_zero_eV": -1.47}], "structure": {"about": "In Å, from the slab's nearest atom, with z along the outward normal.", "cell_ang": [[11.87, 0.0, 0.0], [-4.945, 11.033, 0.0], [0.0, 0.0, 30.0]], "adsorbate": ["C 0.22 4.03 1.58", "N 1.51 3.45 1.16", "C 2.57 4.31 1.72", "C 1.65 2.11 1.75", "H 0.11 5.04 1.17", "H -0.59 3.37 1.25", "H 0.17 4.09 2.67", "H 3.55 3.88 1.50", "H 2.47 4.36 2.82", "H 2.49 5.33 1.32", "H 0.92 1.42 1.31", "H 1.50 2.16 2.84", "H 2.65 1.73 1.56"], "nearest_atoms_of_the_slab": ["O 0.00 0.00 0.00", "O 3.62 6.45 -0.47", "O 3.67 2.62 -0.60", "O -0.26 2.52 -1.03", "O 0.53 4.88 -1.28", "Hf 1.70 3.09 -1.30", "O 0.67 7.30 -0.01", "O -2.66 2.75 -0.44", "Hf -1.46 4.29 -1.20", "Hf 4.79 4.55 -0.92", "O -2.05 6.35 -0.55", "Hf 1.76 6.53 -1.47", "O 6.29 3.67 0.00", "Hf 4.16 0.61 -1.17", "O 2.96 -0.93 -0.44", "Hf -1.52 0.86 -0.93", "O 2.10 1.09 -1.90", "O 2.91 4.62 -2.11", "Hf 1.10 -0.83 -1.43"]}}, "orbital_levels_from_the_vacuum_eV": {"about": "A thin slab's edges differ from a thick crystal's, and may be those of either face. An empty level within 1.2 eV of the vacuum is left out.", "r²SCAN+rVV10": {"clean_slab_over_the_whole_zone": {"highest_filled": -6.84, "lowest_empty": -2.36}, "free_adsorbate": {"highest_filled": -5.11}, "clean_slab_on_the_mesh": {"highest_filled": -6.86, "lowest_empty": -2.3}, "with_the_adsorbate_on_the_mesh": {"highest_filled": -6.13, "lowest_empty": -1.58, "shares_of_those_on_the_adsorbate": [0.0, 0.0]}}, "HSE06": {"clean_slab_over_the_whole_zone": {"highest_filled": -7.52, "lowest_empty": -1.91}, "free_adsorbate": {"highest_filled": -5.85}, "with_the_adsorbate_on_the_mesh": {"highest_filled": -6.81, "shares_of_those_on_the_adsorbate": [0.0]}}}, "runs_below": "They are those on the slab with its adsorbate, and any that ran out of memory. The references' had like inputs, and are left out with their warnings. The first steps were stopped after six on purpose, which the DFT code can call a failure.", "run_times": ["relaxations with a learned potential, and not DFT (121 atoms): 24 s on one shared H100.", "search for poses with the learned potential PET-MAD-S 1.6.0 and D3 (121 atoms): 1,158 s on 16 vCPUs (AMD EPYC).", "r²SCAN+rVV10 first steps from several poses in the DFT code, 2 runs (121 atoms): 568 to 933 s each on 8 vCPUs (AMD EPYC, Intel Xeon).", "r²SCAN+rVV10 relaxation, 2 runs (121 atoms): 252 to 260 s each on 8 vCPUs (AMD EPYC, Intel Xeon).", "run in the DFT code that needed more memory, 3 runs: 421 to 3,912 s each on 8 vCPUs (Intel Xeon).", "r²SCAN+rVV10 single point, 2 runs (121 atoms): 184 to 221 s each on 16 vCPUs (AMD EPYC).", "rev-vdW-DF2 and RPBE single points (121 atoms): 261 s on 8 vCPUs (Intel Xeon).", "HSE06 single point (121 atoms): 996 s on 8 vCPUs (AMD EPYC).", "ωB97M-V single point (121 atoms): 2,005 s on 16 vCPUs (AMD EPYC)."]}